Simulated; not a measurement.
{"formula": "Pt2PdSi", "space_group": "Cmcm", "property": "Bader charges", "method": {"name": "r²SCAN, with Bader's analysis of the density", "program": "our DFT code", "known_error": "In our tests on over 100 crystals, our DFT code's and VASP's mean charges of an element differed by 0.01 e in the median, and by about 0.3 e at most, in perchlorates, where our DFT code's match a calculation with all the electrons."}, "notes": ["A Bader charge is not an oxidation state: in a salt it's usually smaller, and in an alloy it also counts how the atoms share the space.", "Our own script averages the atoms' charges, and gives any maximum of the density on a bond between two like atoms of a non-metal or metalloid to those atoms.", "Electrons between the atoms, as in an electride, count as an atom's unless the density has a maximum there.", "The values leave out spin–orbit coupling."], "values": {"mean_charges_e": {"Pt": -0.69, "Pd": -0.03, "Si": 1.41}, "mean_basin_volumes_Å3": {"Pt": 17.7, "Pd": 15.6, "Si": 8.1}}, "structure": {"cell": {"a": 3.683, "b": 8.912, "c": 7.205}, "sites": [["Pt", "8f", 0, 0.1416, 0.0552], ["Pd", "4c", 0, 0.4402, 0.25], ["Si", "4c", 0, 0.7306, 0.25]], "relaxed_in": "r²SCAN", "starting_structure": "a calculated one from the Alexandria database"}, "ground_state": {"method": "r²SCAN", "program": "our DFT code", "energy_above_hull_meV_per_atom": 29, "magnetic_order": "none"}, "run_times": {"this_property": ["Our DFT code, r²SCAN single point with Bader charges (8 atoms, 800 k-points): 43 s on 4 vCPUs (AMD EPYC)."]}}